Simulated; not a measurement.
{"formula": "CoFeS2", "space_group": "Aem2", "property": "phonon spectrum", "method": {"name": "harmonic phonons by finite displacements in r²SCAN+rVV10", "program": "The DFT code for the forces and phonopy 4.13 for the dynamical matrices, with our own scripts for the force constants, their interpolation and the sums", "known_error": "In our tests of r²SCAN on magnetic insulators, mostly with a U, the highest optical frequency at Γ, without any longitudinal shift, was typically 1% from the measured one and at worst 35% (17 crystals), and the entropy, which lacks the spins' part, up to 22% too low (4). Those tests had phonopy's usual interpolation, and not this one, which hasn't been tested against measurement. It's least sure for the softest sound waves, which it can make too stiff or too soft, and so for the displacements, above all in layers, chains or molecules."}, "notes": ["The force constants are from frozen waves at 6 distinct wavevectors, on a superlattice that is at least 7 Å across.", "The LO–TO splitting is from Born charges and ε∞ found by perturbation theory with PBEsol+U, on the crystal as relaxed in PBEsol+U, with a U of 3.32 eV on Co and 3.5 eV on Fe, so the longitudinal modes and the highest frequency are less sure than the rest.", "The optical frequencies at Γ are without the shift of the longitudinal modes.", "The sums over the modes are given whether or not the crystal survives to each temperature, and leave out anharmonicity, thermal expansion and the spins' part.", "An instability between the calculated wavevectors could be missed, as could a weak one to a uniform strain.", "The Debye temperature is that of a Debye spectrum with the same mean frequency, and can lie far from the usual one, which rests on the sound waves.", "Wavevectors q are in the reciprocal axes of the conventional cell.", "The remaining notes are on the crystal's structure and ground state.", "r²SCAN's large moments can open a gap in a chalcogenide or pnictide of Fe, Co or Ni that is really a metal, as FeSe is, though a real gap may also be over twice as wide.", "r²SCAN+rVV10 can choose the wrong magnetic order, or give one to a crystal that really has none."], "caution": "Some of these results are doubtful; see the notes after them.", "structure": {"cell": {"a": 3.65, "b": 7.683, "c": 10.077}, "sites": [["Co", "4a", 0, 0, 0], ["Fe", "4c", 0.4898, 0.25, 0.0198], ["S", "4b", 0.5, 0, 0.1389], ["S", "4c", 0.017, 0.25, 0.3834]], "relaxed_in": "r²SCAN+rVV10", "starting_structure": "a calculated one from the Alexandria database"}, "values": {"has_imaginary_modes": false, "highest_frequency_cm-1": 371, "optical_frequencies_at_gamma_cm-1": [85, 86, 112, 130, 147, 163, 175, 195, 197, 287, 288, 301, 313, 318, 323, 328, 334, 340, 342, 349, 360], "highest_longitudinal_frequency_at_gamma_cm-1": 371, "frequencies_at_zone_boundary_cm-1": {"q = (0, 0, 1)": [42, 44, 60, 93, 100, 113, 130, 144, 162, 175, 196, 196, 285, 287, 288, 306, 315, 324, 327, 331, 343, 346, 357, 359], "q = (0, 1/2, 1/2)": [47, 47, 71, 71, 92, 92, 150, 150, 173, 173, 192, 192, 288, 288, 292, 292, 323, 323, 331, 331, 347, 347, 360, 360], "q = (1/2, 0, 1)": [77, 80, 97, 113, 116, 135, 166, 175, 176, 185, 196, 224, 264, 275, 307, 309, 314, 322, 322, 330, 340, 341, 350, 355], "q = (1/2, 1/2, 1/2)": [77, 77, 88, 88, 149, 149, 168, 168, 191, 191, 209, 209, 267, 267, 303, 303, 317, 317, 324, 324, 345, 345, 354, 354], "q = (1/2, 0, 0)": [87, 88, 106, 116, 117, 135, 167, 176, 176, 185, 196, 223, 258, 272, 301, 304, 317, 327, 327, 330, 339, 340, 348, 357]}, "dispersion_cm-1": {"(ζ, 0, 0)": {"ζ = 0": [0, 0, 0, 85, 86, 112, 130, 148, 163, 182, 195, 197, 287, 288, 301, 313, 323, 323, 328, 334, 342, 349, 350, 360], "ζ = 1/8*": [24, 37, 50, 86, 87, 125, 142, 157, 161, 181, 195, 197, 282, 283, 302, 314, 315, 327, 328, 337, 341, 347, 349, 359], "ζ = 1/4*": [49, 72, 83, 92, 97, 148, 156, 161, 173, 181, 191, 205, 272, 274, 302, 307, 317, 328, 329, 337, 340, 344, 348, 358], "ζ = 3/8*": [71, 94, 100, 102, 110, 144, 168, 169, 176, 186, 191, 218, 262, 271, 301, 305, 317, 328, 329, 331, 340, 340, 348, 357], "ζ = 1/2": [87, 88, 106, 116, 117, 135, 167, 176, 176, 185, 196, 223, 258, 272, 301, 304, 317, 327, 327, 330, 339, 340, 348, 357]}, "(0, ζ, 0)": {"ζ = 0": [0, 0, 0, 85, 86, 113, 130, 147, 164, 175, 195, 197, 287, 296, 301, 313, 318, 323, 329, 334, 340, 342, 349, 371], "ζ = 1/4*": [24, 35, 53, 66, 95, 98, 140, 152, 166, 176, 194, 194, 287, 294, 297, 304, 321, 323, 329, 332, 341, 349, 353, 366], "ζ = 1/2*": [50, 52, 68, 74, 90, 91, 148, 151, 172, 175, 191, 192, 288, 290, 291, 293, 323, 324, 329, 334, 345, 347, 357, 362], "ζ = 3/4*": [52, 54, 67, 77, 97, 101, 142, 149, 166, 175, 193, 195, 285, 288, 289, 297, 320, 324, 331, 331, 346, 347, 351, 364], "ζ = 1": [42, 44, 60, 93, 100, 113, 130, 144, 162, 175, 196, 196, 285, 287, 288, 306, 315, 324, 327, 331, 343, 346, 357, 359]}, "(0, 0, ζ)": {"ζ = 0": [0, 0, 0, 85, 86, 112, 130, 147, 163, 175, 195, 197, 287, 288, 301, 313, 318, 323, 328, 334, 340, 342, 353, 360], "ζ = 1/4*": [16, 16, 22, 87, 88, 112, 130, 147, 163, 175, 195, 196, 287, 287, 299, 312, 318, 323, 328, 332, 342, 342, 354, 359], "ζ = 1/2*": [30, 30, 41, 90, 93, 112, 130, 147, 163, 175, 196, 196, 287, 287, 293, 309, 317, 323, 329, 329, 343, 344, 356, 358], "ζ = 3/4*": [39, 40, 55, 92, 98, 113, 130, 145, 162, 175, 196, 196, 287, 287, 287, 306, 315, 323, 328, 330, 343, 345, 357, 358], "ζ = 1": [42, 44, 60, 93, 100, 113, 130, 144, 162, 175, 196, 196, 285, 287, 288, 306, 315, 324, 327, 331, 343, 346, 357, 359]}}, "density_of_states": {"bin_width_cm-1": 20, "percent_of_modes": [0, 1, 4, 6, 7, 3, 2, 5, 10, 9, 2, 0, 0, 6, 5, 10, 13, 15, 1]}, "mean_frequency_cm-1": 227, "mean_frequency_by_element_cm-1": {"Co": 177, "Fe": 205, "S": 264}, "debye_temperature_of_the_mean_frequency_K": 436, "widest_gap_cm-1": 34, "branch_groups": [{"branches": 12, "range_cm-1": [0, 224], "kinetic_energy_percent": {"Co": 38, "Fe": 34, "S": 28}}, {"branches": 12, "range_cm-1": [258, 371], "kinetic_energy_percent": {"S": 72, "Fe": 16, "Co": 12}}], "zero_point_energy_meV_per_atom": 42.3, "vibrational_free_energy_meV_per_atom": {"50 K": 42, "100 K": 39, "200 K": 25, "298 K": 1, "600 K": -114, "1000 K": -324}, "vibrational_entropy_J_per_K_mol_atoms": {"50 K": 2.6, "100 K": 8.2, "200 K": 19.2, "298 K": 27.6, "600 K": 44.0, "1000 K": 56.5}, "isochoric_heat_capacity_J_per_K_mol_atoms": {"50 K": 4.9, "100 K": 11.8, "200 K": 19.6, "298 K": 22.2, "600 K": 24.2, "1000 K": 24.7}, "isochoric_specific_heat_at_298_K_J_per_g_K": 0.497, "mean_on_site_force_constant_N_per_m": {"Co": 138, "Fe": 172, "S": 148}, "rms_displacement_along_one_axis_at_298_K_Å": {"Co": 0.108, "Fe": 0.1, "S": 0.104}, "rms_displacement_along_one_axis_at_0_K_Å": {"Co": 0.047, "Fe": 0.046, "S": 0.052}, "rms_displacement_by_axis_at_298_K_Å": {"Co": {"a": 0.093, "b": 0.092, "c": 0.134}, "Fe": {"a": 0.087, "b": 0.083, "c": 0.126}, "S": {"a": 0.1, "b": 0.098, "c": 0.113}}}, "ground_state": {"method": "r²SCAN+rVV10", "program": "dft", "energy_above_hull_meV_per_atom": 65, "magnetic_order": "antiferromagnetic"}, "notes_on_the_results": {"notes": ["For the interpolation, each force constant, apart from the dipoles' part, which is summed by Ewald's method, is shared among its pair's periodic images, with weights that fall as the seventh power of their distance, and the shares are then adjusted to meet Born and Huang's conditions of rotational invariance and zero stress. That leaves the modes at the superlattice's own wavevectors as they were calculated.", "The zone's boundary is listed only where a wave doubles the cell. The softest mode there has 35% of its kinetic energy on Co, 34% on S and 31% on Fe, and moves the atoms mostly along a.", "The displacements are rough, since they rest on long waves that slide layers, chains or molecules past one another.", "The forces are those of its calculated antiferromagnetic order at 0 K.", "The dispersion's lines are in the reciprocal axes of the conventional cell, and run from Γ up to the wave that doubles the primitive cell. A point with * is interpolated, which is least sure for the lowest branches, and can make a real mode imaginary, or an imaginary one real. At ζ = 0 the longitudinal modes have their shift for that direction. On a superlattice under 10 Å across, a low mode with * can be off by half or more, as one was in our test of HfVGe.", "The remaining notes are on the crystal's structure and ground state.", "The crystal's relaxation began in space group P-4m2 with 4 atoms in the primitive cell, and didn't keep that symmetry."]}, "run_times": {"this_property": ["r²SCAN+rVV10 single point, 63 runs (spin-polarised): from 25 s (16 atoms, 192 k-points) to 3.2 min (32 atoms, 96 k-points) on 16 vCPUs, summing to 1.8 h.", "PBEsol+U single point, 5 runs (16 atoms, spin-polarised): from 7 s (16 k-points, light settings) to 30 s (128 k-points) on 4 vCPUs (AMD EPYC), summing to 75 s.", "PBEsol+U search for the lowest filling of the orbitals, 2 runs (16 atoms, 8 k-points, spin-polarised, light settings): 10 to 26 s each on 4 vCPUs (AMD EPYC).", "PBEsol+U relaxation, 2 runs (16 atoms, spin-polarised): 14 s (128 k-points, 2 steps) and 23 s (60 k-points, 9 steps) on 16 vCPUs (AMD EPYC).", "PBEsol+U single point with band energies, 2 runs (16 atoms, 128 k-points, spin-polarised): 20 s (bands at 29 k-points) and 35 s (bands at 103 k-points) on 16 vCPUs (AMD EPYC).", "PBEsol+U DFPT permittivity and Born charges with their ground state (16 atoms, 72 k-points, further k-points of its own for the field's response, spin-polarised): 66 s on 16 vCPUs (AMD EPYC).", "phonopy, phonon spectrum and thermal properties from given force constants (8 atoms): 3 s on 4 vCPUs (AMD EPYC).", "phonopy, phonon spectrum and thermal properties from given force constants (8 atoms): 17 s on 1 vCPU (Intel Xeon).", "phonopy, phonon density of states from given force constants (8 atoms): 6 s on 1 vCPU (Intel Xeon).", "phonopy, phonon dispersion from given force constants (8 atoms): 1 s on 1 vCPU (Intel Xeon).", "Together these used 30 vCPU-hours."]}}